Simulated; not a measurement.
{"formula": "RaThN2", "space_group": "P6_3/mmc", "property": "spin–orbit splittings at the band edges", "method": {"name": "r²SCAN with spin–orbit coupling", "program": "dft", "known_error": "In our tests on 11 semiconductors with no atom heavier than tellurium, r²SCAN's split-off energies were typically 5% under the measured ones (in Carrier and Wei, arXiv:cond-mat/0403409), while its gaps are usually too narrow, and its spin splittings have had only one test against measurement (Sakano et al., arXiv:1205.3005)."}, "notes": ["The bands, and so the gap, were made self-consistent with spin–orbit coupling, with no atom moved.", "The crystal has an inversion, which with time reversal keeps every level twofold, so no band's spins are split.", "The remaining notes are on the crystal's structure and ground state.", "Nearly all the compounds of Ra from which the hull is built are copies of like elements' compounds, so a missing competing phase is likelier than usual."], "values": {"r²SCAN_gap_without_the_coupling_eV": 0.71, "r²SCAN_gap_with_the_coupling_eV": 0.64, "valence_top_at": "M", "conduction_bottom_at": "M", "valence_spin_splitting_meV": 0, "valence_spin_splitting_coefficient_α_eV_Å": 0, "conduction_spin_splitting_meV": 0, "conduction_spin_splitting_coefficient_α_eV_Å": 0}, "structure": {"cell": {"a": 3.79, "c": 13.152}, "sites": [["Ra", "2c", "1/3", "2/3", 0.25], ["Th", "2a", 0, 0, 0], ["N", "4f", "1/3", "2/3", 0.5948]], "relaxed_in": "r²SCAN", "starting_structure": "a calculated one, made by putting other elements into a structure from the Materials Project or the Crystallography Open Database, with its cell estimated from like compounds, by learned potentials and a fit to DFT's volumes"}, "ground_state": {"method": "r²SCAN", "program": "dft", "energy_above_hull_meV_per_atom": 0, "magnetic_order": "none"}, "notes_on_the_results": {"notes": ["Without the coupling, neither edge is a threefold level that lies clear of the other bands, so no split-off energy is given.", "The remaining notes are on the crystal's structure and ground state.", "At its size, the gap in r²SCAN is typically 20 to 40% too narrow, by our tests, and can be under half the real one."]}, "run_times": {"this_property": ["r²SCAN+SOC single point with band energies (8 atoms, 98 k-points, with a search for the band edges over many further k-points): 38 s on 16 vCPUs (AMD EPYC)."]}}